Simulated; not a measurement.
{"formula": "Co3Ni4Ir2", "space_group": "C2/m", "property": "relaxed structure and formation energy", "method": {"name": "r²SCAN", "program": "dft", "known_error": "On magnetic metals in our tests, it missed measured formation enthalpies by 0.08 eV per atom and volumes by 2% on average. Its competing phases and elements may have used any of our builds. Put on one zero, their energies agreed within 0.13 meV per atom in nine of ten, but about one magnetic run in fifty ended in another state."}, "notes": ["A learned potential took the relaxation's first steps, and DFT finished it. No distortion of lower symmetry was looked for, except any that an order of spins or orbitals brings, so the crystal may be unstable against one.", "The values with spin–orbit coupling rest on a further run, with no atom moved and the spins started along c. All the others leave it out.", "The hull is built from a list of measured and predicted phases of these elements, in the same method. Most of those were relaxed by a learned potential and then loosely by DFT, which in a few left the potential's cell as it was.", "In our tests the cohesive energies of 22 transition metals missed by 0.4 eV per atom on average, and a compound carries its elements' errors in proportion.", "The states at the Fermi level are averaged over about 0.1 eV.", "A label such as Co1 counts that element's sites, in the structure's order.", "The formation energy is relative to ferromagnetic fcc Co (lower in r²SCAN than its usual form), ferromagnetic fcc Ni and fcc Ir.", "Our list of phases has no other structure of this formula, so none was compared.", "r²SCAN puts the magnetic metals Cr, Fe and Co too low in energy beside many of their compounds, so one that has been made can seem unstable, most of all where that element is among its competing phases. In our tests, the formation energies of CoSb, Co₂P, Zr₂Co, HfCo₂, FeGe, FeSi and Cr₃Si lay about 0.1 to 0.2 eV per atom above measured ones, but those of Pt's alloys with Cr or Fe (CrPt₃, FePt, FePt₃ and Fe₃Pt) lay about as far below.", "The magnetic orders were compared without spin–orbit coupling, which is strong on Ir, and can change which is lowest.", "r²SCAN can give a metal moments that are too large, or that the real one lacks, and can choose the wrong order."], "structure": {"cell": {"a": 8.104, "b": 3.622, "c": 7.612, "beta": 110.31}, "sites": [["Co", "2a", 0, 0, 0], ["Co", "4i", 0.34, 0, 0.4471], ["Ni", "4i", -0.0004, 0, 0.6664], ["Ni", "4i", 0.3328, 0, 0.1112], ["Ir", "4i", 0.3299, 0, 0.7721]], "relaxed_in": "r²SCAN", "before_relaxation": {"source": "a calculated one from the Alexandria database", "space_group": "C2/m", "cell": {"a": 8.138, "b": 3.611, "c": 7.704, "beta": 109.39}, "sites": [["Co", "2a", 0, 0, 0], ["Co", "4i", 0.3362, 0, 0.4488], ["Ni", "4i", 0.001, 0, 0.6666], ["Ni", "4i", 0.3324, 0, 0.1109], ["Ir", "4i", 0.3325, 0, 0.7745]]}}, "values": {"formation_energy_eV_per_atom": 0.006, "energy_above_hull_meV_per_atom": 28, "cohesive_energy_eV_per_atom": 5.22, "band_gap_eV": 0.0, "states_at_fermi_level_per_eV_per_atom": 0.76, "unenhanced_sommerfeld_coefficient_mJ_per_K2_per_mol_of_atoms": 1.79, "density_g_per_cm3": 12.62, "volume_Å3_per_atom": 11.64, "magnetic_order": "ferromagnetic", "kind_of_order_is_decided_in_this_method": true, "net_moment_μB_per_formula_unit": 10.79, "formation_energy_with_spin_orbit_eV_per_atom": 0.003, "band_gap_with_spin_orbit_eV": 0.0, "states_at_fermi_level_with_spin_orbit_per_eV_per_atom": 0.77, "dimensions_of_bonding": 3, "is_polar": false, "nearest_neighbours_Å": {"Co–Co": 2.43, "Co–Ir": 2.5, "Co–Ni": 2.5, "Ni–Ni": 2.52}, "neighbours": {"Co1": "8 Ni (2 at 2.53, 2 at 2.54 and 4 at 2.57 Å) and 4 Ir at 2.56 Å [cuboctahedron]", "Co2": "3 Co (1 at 2.43 and 2 at 2.62 Å), 6 Ni at 2.50 to 2.58 Å and 3 Ir (1 at 2.50 and 2 at 2.52 Å) [cuboctahedron]", "Ni1": "6 Co at 2.50 to 2.58 Å, 3 Ir (1 at 2.51 and 2 at 2.57 Å) and 3 Ni (2 at 2.53 and 1 at 2.54 Å) [cuboctahedron]", "Ni2": "4 Ni (2 at 2.52 and 2 at 2.53 Å), 4 Co (1 at 2.53, 1 at 2.54 and 2 at 2.57 Å) and 4 Ir (1 at 2.56 and 3 at 2.57 Å) [cuboctahedron]", "Ir": "5 Co (1 at 2.50, 2 at 2.52 and 2 at 2.56 Å) and 7 Ni (1 at 2.51, 1 at 2.56 and 5 at 2.57 Å) [cuboctahedron]"}, "shortest_distances_of_other_pairs_Å": {"Ir–Ir": 3.61}, "lowest_mixture_of_other_formulas": [{"formula": "NiIr", "space_group": "I4_1/amd", "share_of_atoms": 0.444, "formation_energy_eV_per_atom": -0.021, "structure_is_from": "Alexandria"}, {"formula": "CoNi", "space_group": "Pmma", "share_of_atoms": 0.333, "formation_energy_eV_per_atom": -0.024, "structure_is_from": "our own calculations"}, {"formula": "Co3Ni", "space_group": "P6_3/mmc", "share_of_atoms": 0.222, "formation_energy_eV_per_atom": -0.021, "structure_is_from": "the Materials Project"}], "energy_above_that_mixture_meV_per_atom": 28}, "run_times": {"relaxation_and_ground_state": ["The learned potential PET-OMat, first guess at the structure, which DFT may not use (9 atoms): 16 s on 4 vCPUs (Intel Xeon).", "r²SCAN single point, 2 runs (9 atoms): 13 s (480 k-points, light settings) and 36 s (98 k-points, spin-polarised) on 4 vCPUs.", "r²SCAN single point, 44 runs (spin-polarised): from 8 s (9 atoms, 480 k-points, light settings) to 3.0 min (36 atoms, 120 k-points, light settings) on 16 vCPUs, summing to 19 min.", "r²SCAN relaxation, 4 runs (spin-polarised, 6 steps): from 22 s (9 atoms, 384 k-points) to 50 s (18 atoms, 210 k-points) on 16 vCPUs (AMD EPYC), summing to 2.0 min.", "r²SCAN single point, 2 runs (9 atoms, 480 k-points, spin-polarised, light settings): 2.3 to 2.9 min each on 16 vCPUs (AMD EPYC).", "r²SCAN single point with band energies, 2 runs (9 atoms, 864 k-points, bands at 258 k-points, spin-polarised): 18 to 24 s each on 16 vCPUs (AMD EPYC).", "r²SCAN single point with density of states (9 atoms, 192 k-points, 1,536-point k-mesh for the density of states, spin-polarised): 24 s on 16 vCPUs (AMD EPYC).", "r²SCAN+SOC single point with density of states (9 atoms, 192 k-points, 1,536-point k-mesh for the density of states): 1.9 min on 16 vCPUs (Intel Xeon).", "Together these used 7.7 vCPU-hours."]}}